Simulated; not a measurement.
{"formula": "RbLiLa2S4", "space_group": "Cmcm", "property": "spin–orbit splittings at the band edges", "method": {"name": "r²SCAN with spin–orbit coupling", "program": "dft", "known_error": "In our tests on 11 semiconductors with no atom heavier than tellurium, r²SCAN's split-off energies were typically 5% under the measured ones (in Carrier and Wei, arXiv:cond-mat/0403409), while its gaps are usually too narrow, and its spin splittings have had only one test against measurement (Sakano et al., arXiv:1205.3005)."}, "notes": ["The bands, and so the gap, were made self-consistent with spin–orbit coupling, with no atom moved.", "The crystal has an inversion, which with time reversal keeps every level twofold, so no band's spins are split.", "Coordinates of k are in the reciprocal axes of the conventional cell.", "The remaining notes are on the crystal's structure and ground state.", "The gap in r²SCAN+rVV10 is typically 20 to 30% too narrow, by our tests."], "values": {"r²SCAN_gap_without_the_coupling_eV": 2.33, "r²SCAN_gap_with_the_coupling_eV": 2.33, "valence_top_at": "near k = (0, 1, 0.37)", "conduction_bottom_at": "zone-boundary point k = (0, 1, 0)", "valence_spin_splitting_meV": 0, "valence_spin_splitting_coefficient_α_eV_Å": 0, "conduction_spin_splitting_meV": 0, "conduction_spin_splitting_coefficient_α_eV_Å": 0}, "structure": {"cell": {"a": 4.244, "b": 14.132, "c": 14.402}, "sites": [["Rb", "4c", 0, 0.1061, 0.25], ["Li", "4c", 0, 0.8334, 0.25], ["La", "8f", 0, 0.3664, 0.0598], ["S", "4a", 0, 0, 0], ["S", "4c", 0, 0.4207, 0.25], ["S", "8f", 0, 0.2598, 0.61]], "relaxed_in": "r²SCAN+rVV10", "starting_structure": "a calculated one from the Alexandria database"}, "ground_state": {"method": "r²SCAN+rVV10", "program": "dft", "energy_above_hull_meV_per_atom": 5, "magnetic_order": "none"}, "notes_on_the_results": {"notes": ["Without the coupling, neither edge is a threefold level that lies clear of the other bands, so no split-off energy is given."]}, "run_times": {"this_property": ["r²SCAN single point, 2 runs (16 atoms): 8 s (24 k-points) and 12 s (96 k-points) on 4 vCPUs (AMD EPYC).", "r²SCAN single point with band energies (16 atoms, 24 k-points, bands at 60 k-points): 13 s on 16 vCPUs (Intel Xeon).", "r²SCAN single point with band energies, 2 runs (16 atoms, 24 k-points): 11 s (bands at 19 k-points) and 16 s (bands at 9 k-points) on 4 vCPUs.", "r²SCAN+SOC single point with band energies (16 atoms, 24 k-points, with a search for the band edges over many further k-points): 10 s on 16 vCPUs (AMD EPYC).", "Together these used 9.3 vCPU-minutes."]}}